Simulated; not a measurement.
{"molecule": "ZrBr", "what": "The cross section and rate for the ionisation of zirconium monobromide by electrons, with its polarisability, in the gas", "formula": "BrZr", "about": "Each species is calculated as one molecule in vacuum, in its lowest form found. Molecules are chosen to fill series, and some have never been made.", "series": ["The ions of MBr, in the gas", "The ions of ZrX, in the gas", "The ions of ZrClₙBr, in the gas", "The ions of ZrBrₙ, in the gas"], "method": {"structure": "The lowest form found of the neutral, a quartet, from starts that the learned potential OrbMol-v2 proposed. It was relaxed in ωB97X-D3(BJ), in PySCF.", "cross_section": "The binary-encounter-Bethe (BEB) model of Kim and Rudd (Phys. Rev. A 50, 3954), a formula with no fitted constant, on the binding and kinetic energies of Hartree–Fock orbitals from PySCF 2.15.1. Those are in def2-TZVP. The level with the largest share (96%) of the orbital that ωB97X-D3(BJ)'s ion lacks is moved to ωB97M-V's vertical ionisation energy, as is any that lies above that, and the others keep Hartree–Fock's energies, which are often too deep. The rates depend strongly on those levels, so they're rougher than the peak. It's the total over all the ions that a collision gives, but leaves out excitation followed by autoionisation. Orbitals of like energies are listed together. Atoms beyond Ne have that basis uncontracted, and SBKJC core potentials, after Huo and Kim (Chem. Phys. Lett. 319, 576). Ionisation from those cores is left out.", "on_G₀W₀'s_levels": "The same sum, on ωB97X-D3(BJ)'s orbitals in that basis, with their binding energies from PySCF's G₀W₀ (density-fitted, by analytic continuation), and with no level moved. Each estimates a band of the photoelectron spectrum, without spin–orbit coupling, though beyond about 20 eV a real band often breaks up into satellites. Levels that DFT puts deeper than 40 eV only keep DFT's energies, and are marked so. A level's make-up is Löwdin's, in the free atoms' orbitals. Each spin has levels of its own, which only roughly stand for the ion's multiplets.", "dipole_and_polarisability": "ωB97M-V without its VV10 term, in PySCF, with all electrons in x2c-TZVPPall and diffuse functions. The polarisability is the electronic part alone, from the dipole in small static fields."}, "checks_against_measurements": ["On 1 measured peak cross section of a transition metal's compound, BEB on Hartree–Fock's levels is off by 0.30 Å² (2.0%), but that is too few to judge. BEB on G₀W₀'s levels is off by 9.7%.", "The rates, and the cross sections away from the peak, aren't checked.", "On 23 measured first photoelectron bands of transition metals' compounds (mostly closed shells), G₀W₀ is off by a mean of 0.25 eV (2.6%) and at most 0.7 eV, which passes the limit of 5% that was set beforehand. Their deeper levels aren't checked.", "On 16 measured polarisabilities (of hydrides, halides, three metallocenes and OsO4), ωB97M-V is off by a mean of 0.31 Å³ (3.6%), which passes the limit of 6% that was set beforehand, as do its trends. It had no case like this one, so this counts as unchecked."], "doubts": ["Some of these results are doubtful; see the notes after them."], "vertical_ionisation_energy_eV": {"ωB97M-V": 6.59, "PBE0-D3(BJ)": 6.69, "r²SCAN-D4": 6.72, "B2GP-PLYP-D3(BJ)": 6.52, "CCSD(T)": 6.55}, "Hartree–Fock_orbitals_[binding_eV,kinetic_eV,electrons]": [[6.8, 10.7, 1], [8.4, 35.2, 2, "moved to the ionisation energy"], [10.8, 17.1, 2], [11.0, 18.6, 2], [11.8, 20.1, 2], [26.7, 14.2, 2], [38.9, 41.7, 2], [39.7, 40.5, 1], [42.1, 40.3, 3], [66.8, 27.7, 1], [69.0, 27.3, 1]], "BEB_cross_section_Å²": {"8 eV": 0.822, "10 eV": 2.02, "12 eV": 3.31, "15 eV": 5.53, "20 eV": 8.06, "30 eV": 10.4, "50 eV": 11.4, "70 eV": 11.1, "100 eV": 10.1, "200 eV": 7.42, "500 eV": 4.12, "1000 eV": 2.44}, "its_peak": {"eV": 51, "Å²": 11.4}, "BEB_rate_coefficient_for_Maxwellian_electrons_m³_per_s": {"kT = 2 eV": {"value": 2.2e-15, "with_the_methods'_highest_and_lowest_ionisation_energies": [2.1e-15, 2.3e-15]}, "kT = 3 eV": {"value": 9.8e-15, "with_the_methods'_highest_and_lowest_ionisation_energies": [9.5e-15, 1e-14]}, "kT = 5 eV": {"value": 3.8e-14, "with_the_methods'_highest_and_lowest_ionisation_energies": [3.7e-14, 3.8e-14]}, "kT = 10 eV": {"value": 1.3e-13, "with_the_methods'_highest_and_lowest_ionisation_energies": [1.2e-13, 1.3e-13]}}, "on_G₀W₀'s_levels": {"G₀W₀_levels_[binding_eV,kinetic_eV,electrons,make-up]": [[6.9, 35.6, 2, "89% Zr 4d"], [7.0, 13.7, 1, "77% Zr 5s"], [10.4, 17.6, 4, "90% Br 4p"], [11.1, 20.6, 2, "85% Br 4p"], [22.8, 14.4, 2, "92% Br 4s"], [35.6, 41.0, 3, "99% Zr 4p"], [37.1, 40.5, 3, "99% Zr 4p"], [60.0, 27.7, 2, "100% Zr 4s", "DFT's"]], "BEB_cross_section_Å²": {"8 eV": 0.588, "10 eV": 1.67, "12 eV": 3.2, "15 eV": 5.5, "20 eV": 8.09, "30 eV": 10.6, "50 eV": 11.8, "70 eV": 11.5, "100 eV": 10.5, "200 eV": 7.71, "500 eV": 4.28, "1000 eV": 2.54}, "its_peak": {"eV": 52, "Å²": 11.8}, "BEB_rate_coefficient_for_Maxwellian_electrons_m³_per_s": {"kT = 2 eV": 1.9e-15, "kT = 3 eV": 9.1e-15, "kT = 5 eV": 3.7e-14, "kT = 10 eV": 1.3e-13}, "agreement": "Its first level, at 6.89 eV, is 4% above ωB97M-V's vertical ionisation energy without its spin–orbit shift. Its peak is 3% above that on Hartree–Fock's levels, and its rate at kT = 3 eV is 8% below theirs."}, "in_ωB97M-V": {"dipole_moment_D": 4.21, "mean_polarisability_Å³": 18.8}, "atoms_in_ωB97X-D3(BJ)_Å": "Zr 0.000 0.000 0.000; Br -2.419 -0.218 -0.608", "notes_on_the_results": {"doubts": ["The doublet of ZrBr lies too close to its quartet to be sure of its spin."]}, "run_times": ["ωB97X-D3(BJ) relaxations of a neutral species, with its vibrations, and its single points in four functionals and with spin–orbit coupling, and its ions at that structure, its Hartree–Fock orbitals and its dipole in small fields, in PySCF (2 atoms): 366 s on 4 vCPUs (AMD EPYC).", "ωB97X-D3(BJ) single points of a neutral and its cation, with the neutral's Hartree–Fock orbitals and G0W0 levels, in PySCF (2 atoms): 34 s on 4 vCPUs (Intel Xeon)."]}